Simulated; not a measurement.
{"formula": "Ba2YbSeO6", "space_group": "Fm-3m", "property": "magnetic ground state among collinear orders", "method": {"name": "r²SCAN", "program": "dft", "known_error": "On compounds of Ce, Yb and the actinides in our tests, it told rightly whether a magnet has a net moment or is an antiferromagnet in 29 of 41, and gave moments to 30 of 43 that have no magnetic order. Its competing phases and elements may have used any of our builds. Put on one zero, their energies agreed within 0.13 meV per atom in nine of ten, but about one magnetic run in fifty ended in another state."}, "notes": ["The moments are spins alone, and a site's is that within a sphere whose radius is about 0.4 of its atom's shortest bond.", "The values with spin–orbit coupling rest on a further run, with no atom moved and the spins started along c. All the others leave it out.", "r²SCAN binds trivalent Yb too weakly, by about 0.6 eV for each Yb atom beyond its usual error, and divalent YbCl₂ by 0.4, in our tests against measurement. It also puts Yb's filled 4f levels too high, which narrows the gap of a compound of divalent Yb or closes it.", "The ground state's band edges weren't searched for again with spin–orbit coupling, so its gap with that may be too wide. The ground state's two gaps alone don't show whether spin–orbit coupling has inverted the bands.", "Beside the open 4f shell of trivalent Ce, Eu or Yb, the gap in r²SCAN usually opens at the 4f levels, and was 4 to 8 times too narrow in our tests on five oxides."], "caution": "Some of these results are doubtful; see the notes after them.", "structure": {"cell": {"a": 8.272}, "sites": [["Ba", "8c", 0.25, 0.25, 0.25], ["Yb", "4a", 0, 0, 0], ["Se", "4b", 0.5, 0.5, 0.5], ["O", "24e", 0.2681, 0, 0]], "relaxed_in": "r²SCAN", "starting_structure": "a calculated one from the Alexandria database"}, "values": {"magnetic_order": "antiferromagnetic", "kind_of_order_is_decided_in_this_method": true, "net_moment_μB_per_formula_unit": 0.0, "site_moments_μB": {"Yb": [0.74, -0.74]}, "with_spin_orbit": {"sizes_of_spin_moments_μB": {"Yb": 0.66}}, "without_it_on_the_same_k_points": {"sizes_of_spin_moments_μB": {"Yb": 0.74}}, "list_of_orders_from_another_structure_or_filling": [{"order": "the ground state's order (spins opposed in 7/12 of the Yb–Yb pairs at 5.83 Å)", "energy_meV_per_magnetic_atom": -26}, {"order": "spins opposed in half of the Yb–Yb pairs at 5.83 Å (0.4 μB on Yb)", "energy_meV_per_magnetic_atom": -9.6}, {"order": "spins opposed in 2/3 of the Yb–Yb pairs at 5.83 Å (0.4 μB on Yb)", "energy_meV_per_magnetic_atom": -8.9}, {"order": "parallel spins (0.3 μB on Yb)", "energy_meV_per_magnetic_atom": 0}]}, "ground_state": {"method": "r²SCAN", "program": "dft", "energy_above_hull_meV_per_atom": 101}, "notes_on_the_results": {"notes": ["By their coarse meshes of k-points, the list's energies can be several meV off.", "The runs in the list of orders had another structure, spin state or filling of the orbitals than the ground state, so their energies don't measure the coupling of its spins.", "Spins are opposed in 7/12 of the Yb–Yb pairs at 5.85 Å and in half at 8.27 Å.", "This is the lowest state found from nine collinear starts. The list's distances and energies, per Yb, are from rougher runs with fewer k-points, on the structure to which parallel spins first relaxed. With the two compared states relaxed and with the full k-points, this state lies 6.4 meV per Yb below parallel spins. The list leaves out the state without moments, which lies at +1.6.", "Parallel spins gain 131 meV per Yb on leaving the crystal's symmetry, under which the electrons share a degenerate level's orbitals equally. That comes from filling some of those orbitals rather than others, together with the distortion, and mostly from the filling if the atoms hardly move. The comparison of the orders allows for it.", "Spin–orbit coupling, which the search of orders leaves out, splits an f shell's levels by itself, so the real crystal may gain nothing by distorting.", "In its magnetic order, a distortion shifts atoms by up to 0.09 Å, which is averaged out in the structure that is given. Before that averaging, Yb has 6 O at 2.15 to 2.29 Å."]}}